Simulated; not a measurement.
{"formula": "LiTbSe2", "space_group": "R-3m", "property": "point defect", "of": {"defect": "Mg on Li's site"}, "method": {"name": "HSE06 supercell at one k-point, with the atoms held where r²SCAN left them after a search in PBEsol, and corrected for its size", "program": "VASP 6.6.1, with our DFT code for the band gap and the permittivities, and pydefect 0.10.1 for the correction"}, "notes": ["Charges from +1 to −1 were calculated, in a supercell of 48 atoms whose images lie 10.7 Å apart. There, at one mean-value k-point, away from Γ, VASP relaxed ten defect structures with PBEsol, and then, with r²SCAN, the best at each charge that the defect held. A relaxation stops, often at its first step in the second functional, once it is predicted to gain under 4 meV more in the first or 8 meV in the second, and that gain is counted. One that runs out of steps may have up to 50 meV left. The size correction (after Kumagai and Oba) uses a static permittivity of 17 to 21 by axis.", "Only the nearest neighbours are listed, so longer bonds may be left out.", "A shallow level's depth isn't the hybrid's own, since the model takes its mass and permittivity from the study in r²SCAN.", "The remaining notes are on the crystal's structure and ground state.", "Tb is calculated as trivalent, with its 4f electrons held in the core, so their moment and levels are left out. Its PAW file is pslibrary's, regenerated with an added f projector that was set by agreement with VASP.", "The gap in r²SCAN is typically 20 to 30% too narrow, by our tests."], "caution": "Some of these results are doubtful; see the notes after them.", "values": {"host_band_gap_eV": 2.31, "stable_charges": [1, 0], "further_charges_may_be_stable": true, "transition_levels": [{"charges": "+1/0", "above_valence_band_eV": 2.29, "below_conduction_band_eV": 0.02, "kind": "shallow donor"}]}, "structure": {"cell": {"a": 4.074, "c": 19.484}, "sites": [["Li", "3a", 0, 0, 0], ["Tb", "3b", 0, 0, 0.5], ["Se", "6c", 0, 0, 0.2507]], "relaxed_in": "r²SCAN", "starting_structure": "a calculated one from the Materials Project"}, "ground_state": {"method": "r²SCAN", "program": "our DFT code", "energy_above_hull_meV_per_atom": 0, "magnetic_order_without_4f_moments": "none"}, "notes_on_the_results": {"notes": ["VASP then ran HSE06 on two of the defect's structures and on the perfect cell, with the atoms held. Those are the states that were stable in r²SCAN or might become so, and the hybrid hasn't tested any other charge. The valence-band top is the perfect cell's highest level, moved by r²SCAN's step from its k-point to the true top, and the gap of 2.3 eV is HSE06's by our DFT code. The 4f electrons of Tb are held in the core, so any band edge, level or trapping that they would bring is left out.", "As the Fermi level rises through the gap, the defect's charge goes from +1 to 0. (+1/0) is shallow: no deeper state of its electron was found, and a hydrogen-like model with a calculated band mass of 0.43 free-electron masses binds it by roughly 0.016 eV. No negative state was found to be stable in the gap.", "Counting from the valence-band top, the study from r²SCAN's energies, in the same gap, has (+1/0) shallow, about 0.016 eV from the conduction-band bottom by a hydrogen-like model.", "At a charge of +1, it has 6 Se at 2.80 Å, where Li had 6 Se at 2.85 Å.", "In HSE06 some of the charge is in a band at a charge of 0, so that state is left out.", "At a charge of −1 the extra electrons spread widely from each of the search's usual starting structures that settled in PBEsol, whose conduction band lies too low. So four distorted starting structures were relaxed again at a k-point where that band lies 0.28 eV higher. None gave a settled structure with those electrons localised in the gap. A DX centre isn't ruled out.", "These further numbers aren't settled. A state at a charge of 0 isn't counted, since some of the charge is in a band. If it is counted, then by HSE06's own states, at +1 and 0, (+1/0) lies 0.14 eV inside the conduction band. The energy of so spread an electron depends on the cell. At its one k-point, the perfect crystal's lowest empty level lies 0.38 eV above the conduction-band bottom, and the electron gains up to 0.12 eV by exchange with itself.", "The remaining notes are on the crystal's structure and ground state.", "Learned potentials relaxed some other structures of this formula and put them higher, and DFT didn't calculate them, so one may still be lower."], "on_the_method": {"known_error": "Twenty donors' levels were 0.13 eV from measured ones on average, but the eight deeper than 0.1 eV were 0.3 off and the worst 1.2."}}, "run_times": {"this_property": ["Our DFT code, r²SCAN single point (4 atoms, 108 k-points): 7 s on 4 vCPUs (AMD EPYC).", "Our DFT code, HSE06 single point with band energies (4 atoms, 108 k-points, bands at 1 k-point): 25 s on 16 vCPUs (AMD EPYC).", "Our DFT code, r²SCAN single point with band energies (4 atoms, 196 k-points, bands at 4 k-points): 8 s on 4 vCPUs (AMD EPYC).", "Our DFT code, r²SCAN DFPT Γ-point phonons, permittivity and Born charges with their ground state (4 atoms, 108 k-points, 864-point k-mesh for the field's response in a reduced basis, 1,176-point k-mesh for the sum of the electric susceptibility): 3.1 min on 4 vCPUs (Intel Xeon 6975P-C).", "Our DFT code, r²SCAN DFPT Γ-point phonons with their ground state (4 atoms, 392 k-points): 1.7 min on 4 vCPUs (Intel Xeon 6975P-C).", "pydefect, finite-size charge corrections, 10 runs: 2 s each on 4 vCPUs, summing to 20 s.", "Its runs, timed or not, include those on the perfect crystal, and the semilocal search for the defect's structures."]}}